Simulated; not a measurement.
{"formula": "La2ZnGe3", "space_group": "Fmmm", "property": "plasma frequency and Fermi velocity", "method": {"name": "r²SCAN", "program": "The DFT code and BoltzTraP2 26.3.1", "known_error": "In our tests on 28 metals, its plasma frequencies missed the measured ones by 13% in the median and were mostly too high, most of all in the magnets Fe and FeSn, at 1.7 and 2.6 times the measured."}, "notes": ["BoltzTraP2 interpolated the bands from 2293 irreducible k-points. The sums over the Fermi surface are at 300 K, without spin–orbit coupling. The plasma frequency is Drude's, unscreened. All electrons are taken to have one mean free path λ, which isn't calculated. Correlations that make electrons heavier are left out."], "values": {"plasma_frequency_eV": 3.07, "rms_fermi_velocity_1e5_m_per_s": 4.66, "resistivity_times_mean_free_path_1e-16_ohm_m2": 27.2, "lowest_plasma_frequency_eV": 2.29, "highest_plasma_frequency_eV": 3.44, "resistivity_times_mean_free_path_along_best_axis_1e-16_ohm_m2": 22.8, "resistivity_times_mean_free_path_along_worst_axis_1e-16_ohm_m2": 42.7}, "structure": {"cell": {"a": 8.792, "b": 8.568, "c": 14.747}, "sites": [["La", "8f", 0.25, 0.25, 0.25], ["La", "8g", 0.243, 0, 0], ["Zn", "8i", 0, 0, 0.3337], ["Ge", "8i", 0, 0, 0.1693], ["Ge", "16m", 0, 0.2424, 0.4156]], "relaxed_in": "r²SCAN", "starting_structure": "a calculated one, made by putting other elements into a structure from the Materials Project or the Crystallography Open Database and relaxing it with the learned potential PET-OMat"}, "ground_state": {"method": "r²SCAN", "program": "dft", "energy_above_hull_meV_per_atom": 20, "magnetic_order": "none"}, "notes_on_the_results": {"notes": ["The plasma frequency is 3.44 eV along c, 3.34 along b and 2.29 along a, with a root mean square of 3.07. On their own k-mesh, these sums have 0.38 states per eV and atom at the Fermi level.", "The resistivity times λ is 22.8 × 10⁻¹⁶ Ω m² along c, 23.3 along b and 42.7 along a, with a harmonic mean of 27.2."]}, "run_times": {"this_property": ["r²SCAN single point with band energies, 10 runs (12 atoms, 192 k-points): from 9 s (bands at 54 k-points) to 63 s (bands at 1,146 k-points) on 16 vCPUs (AMD EPYC), summing to 5.8 min.", "BoltzTraP2, band interpolation and Boltzmann transport, 5 runs (12 atoms, 7 bands): from 4 s (54 irreducible k-points) to 27 s (2,293 irreducible k-points) on 4 vCPUs (AMD EPYC), summing to 50 s.", "Together these used 96 vCPU-minutes."]}}